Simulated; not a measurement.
{"formula": "La3MgZn", "space_group": "Cmcm", "property": "plasma frequency and Fermi velocity", "method": {"name": "r²SCAN", "program": "The DFT code and BoltzTraP2 26.3.1", "known_error": "In our tests on 28 metals, its plasma frequencies missed the measured ones by 13% in the median and were mostly too high, most of all in the magnets Fe and FeSn, at 1.7 and 2.6 times the measured."}, "notes": ["BoltzTraP2 interpolated the bands from 1144 irreducible k-points. The sums over the Fermi surface are at 300 K, without spin–orbit coupling. The plasma frequency is Drude's, unscreened. All electrons are taken to have one mean free path λ, which isn't calculated. Correlations that make electrons heavier are left out.", "These are the figures of the magnetic order that is given, and can change much with that order."], "caution": "The crystal's structure or ground state is in some doubt; see the notes after the results.", "values": {"plasma_frequency_eV": 2.46, "rms_fermi_velocity_1e5_m_per_s": 3.08, "resistivity_times_mean_free_path_1e-16_ohm_m2": 26.8, "lowest_plasma_frequency_eV": 0.79, "highest_plasma_frequency_eV": 2.97, "resistivity_times_mean_free_path_along_best_axis_1e-16_ohm_m2": 18.7, "resistivity_times_mean_free_path_along_worst_axis_1e-16_ohm_m2": 162}, "structure": {"cell": {"a": 5.527, "b": 20.125, "c": 5.525}, "sites": [["La", "4c", 0, 0.0644, 0.25], ["La", "4c", 0, 0.2498, 0.25], ["La", "4c", 0, 0.4343, 0.25], ["Mg", "4c", 0, 0.8442, 0.25], ["Zn", "4c", 0, 0.6569, 0.25]], "relaxed_in": "r²SCAN", "starting_structure": "a calculated one from the Alexandria database"}, "ground_state": {"method": "r²SCAN", "program": "dft", "energy_above_hull_meV_per_atom": 44, "magnetic_order": "antiferromagnetic", "kind_of_order_is_decided_in_this_method": false}, "notes_on_the_results": {"notes": ["The plasma frequency is 2.97 eV along a, 2.96 along c and 0.79 along b, with a root mean square of 2.46. On their own k-mesh, these sums have 0.75 states per eV and atom at the Fermi level.", "The resistivity times λ is 18.7 × 10⁻¹⁶ Ω m² along c, 19.1 along a and 162 along b, with a harmonic mean of 26.8.", "The remaining notes are on the crystal's structure and ground state.", "The magnetic order is undecided, since the lowest states are too close to rank with confidence. DFT often gives a metal weak moments that the real one lacks, so this one's may not be real."]}, "run_times": {"this_property": ["r²SCAN single point with band energies, 10 runs (20 atoms, 160 k-points, spin-polarised): from 81 s (bands at 78 k-points) to 4.0 min (bands at 572 k-points) on 16 vCPUs (AMD EPYC), summing to 29 min.", "BoltzTraP2, band interpolation and Boltzmann transport, 5 runs (20 atoms, 36 bands): from 3 s (36 irreducible k-points) to 14 s (1,144 irreducible k-points) on 4 vCPUs (AMD EPYC), summing to 33 s.", "Together these used 7.7 vCPU-hours."]}}